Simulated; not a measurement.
{"formula": "C14H30CoN2O16", "space_group": "P-1", "property": "electric field gradients and quadrupole couplings", "method": {"name": "r²SCAN+U+rVV10 (U = 2.3 eV on Co)", "program": "dft", "known_error": "In our tests on 74 crystals, none a known magnet or with a U, 83 quadrupole couplings lay typically 10% from the measured ones, but small ones can be far off, and in four salts with nearly degenerate d orbitals Fe's Mössbauer splittings were mostly 1.6 to 3 times too large."}, "notes": ["The gradients are for atoms at rest. Vzz is the tensor's principal value of largest size. A coupling is the size of eQVzz/h, for the isotope's tabulated quadrupole moment Q (Stone, IAEA, INDC(NDS)-0833, 2021). A site's number counts its element's sites in the structure's order.", "The gradients are those of the magnetic state, whose order, uneven filling of the orbitals or slight distortion can give a site a gradient or an asymmetry that the structure's symmetry forbids. Where it makes a site's atoms differ, the largest is given. An NQR line leaves out the hyperfine field of that order, which would split it.", "Our tests had no ²H, and no ¹⁴N in a molecule. Where water or a CH₃, NH₃ or NH₄ group turns, a measured coupling is an average, and can be far smaller.", "The remaining notes are on the crystal's structure and ground state.", "In our tests on oxides, the gap in r²SCAN with a U missed measured ones by 0.5 eV on average, and was about as often too wide as too narrow.", "r²SCAN+U+rVV10 can choose the wrong magnetic order, or give one to a crystal that really has none."], "caution": "Some of these results are doubtful; see the notes after them.", "structure": {"cell": {"a": 6.631, "b": 8.567, "c": 9.851, "alpha": 103.53, "beta": 100.2, "gamma": 105.62}, "sites": [["N", "2i", 0.1739, 0.0521, 0.6289], ["H", "2i", -0.0082, 0.1915, 0.7241], ["H", "2i", -0.0126, 0.4636, 0.8991], ["H", "2i", 0.0806, 0.251, 0.5796], ["H", "2i", 0.1266, 0.9638, 0.6829], ["H", "2i", 0.2054, 0.2801, 0.9508], ["H", "2i", 0.2899, 0.8525, 0.0027], ["H", "2i", 0.219, 0.5483, 0.8875], ["H", "2i", 0.2714, 0.0786, 0.4425], ["H", "2i", 0.3148, 0.9056, 0.4978], ["H", "2i", 0.3524, 0.9946, 0.1574], ["H", "2i", 0.3299, 0.7651, 0.1964], ["H", "2i", 0.3264, 0.1384, 0.6897], ["H", "2i", 0.382, 0.5701, 0.4906], ["H", "2i", 0.3661, 0.6122, 0.2497], ["H", "2i", 0.3779, 0.2117, 0.0218], ["Co", "1a", 0, 0, 0], ["C", "2i", 0.0125, 0.1429, 0.6172], ["C", "2i", 0.055, 0.4152, 0.3795], ["C", "2i", 0.1249, 0.3201, 0.2576], ["C", "2i", 0.1627, 0.6235, 0.6162], ["C", "2i", 0.2008, 0.9745, 0.4839], ["C", "2i", 0.2141, 0.5396, 0.4949], ["C", "2i", 0.3452, 0.7503, 0.7392], ["O", "2i", 0.0228, 0.161, 0.2067], ["O", "2i", 0.1293, 0.451, 0.9108], ["O", "2i", 0.2318, 0.8976, 0.0828], ["O", "2i", 0.2408, 0.1752, 0.9472], ["O", "2i", 0.2772, 0.4002, 0.2171], ["O", "2i", 0.3599, 0.7311, 0.864], ["O", "2i", 0.4127, 0.7373, 0.2735], ["O", "2i", 0.4742, 0.8654, 0.7093]], "relaxed_in": "r²SCAN+U+rVV10 (U = 2.3 eV on Co)", "starting_structure": "a measured one from the Crystallography Open Database"}, "values": {"sites": {"N": {"Vzz_1e21_V_per_m2": -2.87, "asymmetry": 0.71, "isotope": "14N", "quadrupole_coupling_size_MHz": 1.42, "highest_NQR_line_MHz": 1.32}, "H1": {"Vzz_1e21_V_per_m2": 2.69, "asymmetry": 0.07, "isotope": "2H", "quadrupole_coupling_size_MHz": 0.186, "highest_NQR_line_MHz": 0.143}, "H2": {"Vzz_1e21_V_per_m2": 4.21, "asymmetry": 0.1, "isotope": "2H", "quadrupole_coupling_size_MHz": 0.291, "highest_NQR_line_MHz": 0.226}, "H3": {"Vzz_1e21_V_per_m2": 2.67, "asymmetry": 0.07, "isotope": "2H", "quadrupole_coupling_size_MHz": 0.184, "highest_NQR_line_MHz": 0.142}, "H4": {"Vzz_1e21_V_per_m2": 2.59, "asymmetry": 0.03, "isotope": "2H", "quadrupole_coupling_size_MHz": 0.179, "highest_NQR_line_MHz": 0.136}, "H5": {"Vzz_1e21_V_per_m2": 3.32, "asymmetry": 0.12, "isotope": "2H", "quadrupole_coupling_size_MHz": 0.23, "highest_NQR_line_MHz": 0.179}, "H6": {"Vzz_1e21_V_per_m2": 3.36, "asymmetry": 0.07, "isotope": "2H", "quadrupole_coupling_size_MHz": 0.232, "highest_NQR_line_MHz": 0.178}, "H7": {"Vzz_1e21_V_per_m2": 3.16, "asymmetry": 0.14, "isotope": "2H", "quadrupole_coupling_size_MHz": 0.218, "highest_NQR_line_MHz": 0.171}, "H8": {"Vzz_1e21_V_per_m2": 2.61, "asymmetry": 0.07, "isotope": "2H", "quadrupole_coupling_size_MHz": 0.181, "highest_NQR_line_MHz": 0.139}, "H9": {"Vzz_1e21_V_per_m2": 2.66, "asymmetry": 0.03, "isotope": "2H", "quadrupole_coupling_size_MHz": 0.184, "highest_NQR_line_MHz": 0.139}, "H10": {"Vzz_1e21_V_per_m2": 2.36, "asymmetry": 0.1, "isotope": "2H", "quadrupole_coupling_size_MHz": 0.163, "highest_NQR_line_MHz": 0.126}, "H11": {"Vzz_1e21_V_per_m2": 3.86, "asymmetry": 0.12, "isotope": "2H", "quadrupole_coupling_size_MHz": 0.267, "highest_NQR_line_MHz": 0.208}, "H12": {"Vzz_1e21_V_per_m2": 2.11, "asymmetry": 0.06, "isotope": "2H", "quadrupole_coupling_size_MHz": 0.146, "highest_NQR_line_MHz": 0.112}, "H13": {"Vzz_1e21_V_per_m2": 2.87, "asymmetry": 0.05, "isotope": "2H", "quadrupole_coupling_size_MHz": 0.198, "highest_NQR_line_MHz": 0.151}, "H14": {"Vzz_1e21_V_per_m2": 3.05, "asymmetry": 0.15, "isotope": "2H", "quadrupole_coupling_size_MHz": 0.211, "highest_NQR_line_MHz": 0.166}, "H15": {"Vzz_1e21_V_per_m2": 3.3, "asymmetry": 0.12, "isotope": "2H", "quadrupole_coupling_size_MHz": 0.228, "highest_NQR_line_MHz": 0.178}, "Co": {"Vzz_1e21_V_per_m2": -11.2, "asymmetry": 0.46, "Vzz_axis": "at 35° to its shortest bond (to O)", "isotope": "59Co", "quadrupole_coupling_size_MHz": 114, "highest_NQR_line_MHz": 23.8}, "C1": {"Vzz_1e21_V_per_m2": 3.57, "asymmetry": 0.37}, "C2": {"Vzz_1e21_V_per_m2": 2.66, "asymmetry": 0.2}, "C3": {"Vzz_1e21_V_per_m2": 3.5, "asymmetry": 0.28}, "C4": {"Vzz_1e21_V_per_m2": 2.65, "asymmetry": 0.26}, "C5": {"Vzz_1e21_V_per_m2": 3.72, "asymmetry": 0.4}, "C6": {"Vzz_1e21_V_per_m2": 3.06, "asymmetry": 0.05}, "C7": {"Vzz_1e21_V_per_m2": 3.77, "asymmetry": 0.26}, "O1": {"Vzz_1e21_V_per_m2": -10.7, "asymmetry": 0.93, "isotope": "17O", "quadrupole_coupling_size_MHz": 6.65, "highest_NQR_line_MHz": 1.78}, "O2": {"Vzz_1e21_V_per_m2": -14.4, "asymmetry": 0.8, "isotope": "17O", "quadrupole_coupling_size_MHz": 8.93, "highest_NQR_line_MHz": 2.44}, "O3": {"Vzz_1e21_V_per_m2": 10.1, "asymmetry": 0.96, "isotope": "17O", "quadrupole_coupling_size_MHz": 6.23, "highest_NQR_line_MHz": 1.66}, "O4": {"Vzz_1e21_V_per_m2": -12.1, "asymmetry": 0.8, "isotope": "17O", "quadrupole_coupling_size_MHz": 7.47, "highest_NQR_line_MHz": 2.04}, "O5": {"Vzz_1e21_V_per_m2": -13.8, "asymmetry": 0.33, "isotope": "17O", "quadrupole_coupling_size_MHz": 8.53, "highest_NQR_line_MHz": 2.51}, "O6": {"Vzz_1e21_V_per_m2": -11.4, "asymmetry": 0.84, "isotope": "17O", "quadrupole_coupling_size_MHz": 7.06, "highest_NQR_line_MHz": 1.92}, "O7": {"Vzz_1e21_V_per_m2": -13.2, "asymmetry": 0.85, "isotope": "17O", "quadrupole_coupling_size_MHz": 8.17, "highest_NQR_line_MHz": 2.22}, "O8": {"Vzz_1e21_V_per_m2": -12.4, "asymmetry": 0.46, "isotope": "17O", "quadrupole_coupling_size_MHz": 7.67, "highest_NQR_line_MHz": 2.21}}}, "ground_state": {"method": "r²SCAN+U+rVV10", "program": "dft", "energy_above_hull_meV_per_atom": 98, "magnetic_order": "ferromagnetic", "kind_of_order_is_decided_in_this_method": false}, "notes_on_the_results": {"notes": ["By Löwdin's projections, Co's d orbitals hold 7.21 electrons, and dxy + dx²−y² − (dxz + dyz)/2 − dz² is −0.42, with z along the axis of Vzz. These counts move charge from anions to cations, so they compare only between sites with like neighbours, and to about 0.03 electron. A positive imbalance makes Vzz more positive, but uneven p orbitals, which aren't counted, often outweigh it.", "Where the asymmetry is near 1, Vzz's sign and axis say little.", "The remaining notes are on the crystal's structure and ground state.", "Its volume ends 5% smaller and its cell's b ends 6% shorter than in the measured structure from which it began. The calculation leaves out thermal and zero-point expansion.", "The lowest calculated mixture of competing phases rests on the fitted energy of Co, with which that metal's compounds are usually off by 0.1 eV for each of its atoms, and seldom by over 0.3. Alloys and other metal-rich compounds of Co are left out in r²SCAN+U+rVV10, and one of them might lower the mixture.", "The magnetic order is undecided, since the lowest states are too close to rank with confidence.", "The electrons with a U may settle in several states, and this is the lowest that a search found in this cell."]}, "run_times": {"this_property": ["r²SCAN+U+rVV10 single point with electric field gradients (63 atoms, 96 k-points, spin-polarised): 1.9 min on 16 vCPUs (AMD EPYC).", "r²SCAN+U+rVV10 single point (63 atoms, 96 k-points, spin-polarised): 2.9 min on 16 vCPUs (AMD EPYC).", "Together these used 76 vCPU-minutes."]}}